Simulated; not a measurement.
{"formula": "MgInSn2Se5", "space_group": "Cmc2_1", "property": "relaxed structure and formation energy", "method": {"name": "r²SCAN+rVV10", "program": "dft"}, "notes": ["The values with spin–orbit coupling rest on a further run, with no atom moved. All the others leave it out.", "The hull is built from a list of measured and predicted phases of these elements, in the same method. Most of those were relaxed by a learned potential and then loosely by DFT, which in a few left the potential's cell as it was.", "The states at the Fermi level are averaged over about 0.1 eV.", "A label such as Sn1 counts that element's sites, in the structure's order.", "The formation energy is relative to hcp Mg, fcc In, grey Sn and trigonal Se.", "Our list of phases has no other structure of this formula, so none was compared."], "structure": {"cell": {"a": 3.941, "b": 18.804, "c": 12.883}, "sites": [["Mg", "4a", 0, 0.1951, 0], ["In", "4a", 0, 0.4452, 0.3996], ["Sn", "4a", 0, 0.1217, 0.2961], ["Sn", "4a", 0, 0.167, 0.6631], ["Se", "4a", 0, 0.0464, 0.0236], ["Se", "4a", 0, 0.3063, 0.6477], ["Se", "4a", 0, 0.31, 0.3455], ["Se", "4a", 0, 0.3436, 0.0179], ["Se", "4a", 0, 0.4771, 0.7395]], "relaxed_in": "r²SCAN+rVV10", "before_relaxation": {"source": "a calculated one from the Alexandria database", "space_group": "Cmc2_1", "cell": {"a": 4.001, "b": 20.143, "c": 12.831}, "sites": [["Mg", "4a", 0, 0.1896, 0], ["In", "4a", 0, 0.4478, 0.3998], ["Sn", "4a", 0, 0.1292, 0.3082], ["Sn", "4a", 0, 0.1778, 0.6584], ["Se", "4a", 0, 0.0532, 0.0273], ["Se", "4a", 0, 0.309, 0.6487], ["Se", "4a", 0, 0.3202, 0.3389], ["Se", "4a", 0, 0.3288, 0.007], ["Se", "4a", 0, 0.4648, 0.7541]]}}, "values": {"formation_energy_eV_per_atom": -0.649, "energy_above_hull_meV_per_atom": 105, "cohesive_energy_eV_per_atom": 3.42, "band_gap_eV": 0.0, "states_at_fermi_level_per_eV_per_atom": 0.17, "unenhanced_sommerfeld_coefficient_mJ_per_K2_per_mol_of_atoms": 0.4, "density_g_per_cm3": 5.37, "volume_Å3_per_atom": 26.52, "magnetic_order": "none", "formation_energy_with_spin_orbit_eV_per_atom": -0.645, "band_gap_with_spin_orbit_eV": 0.0, "states_at_fermi_level_with_spin_orbit_per_eV_per_atom": 0.17, "dimensions_of_bonding": 3, "is_polar": true, "nearest_neighbours_Å": {"In–Se": 2.53, "Sn–Se": 2.63, "Mg–Se": 2.74}, "neighbours": {"Mg": "6 Se (2 at 2.74, 3 at 2.80 and 1 at 2.81 Å) [MgSe₆ octahedron, angles 85 to 95°]", "In": "4 Se (1 at 2.53, 2 at 2.54 and 1 at 2.64 Å) [InSe₄ tetrahedron, angles 102 to 119°]", "Sn1": "4 Se (2 at 2.81 and 2 at 3.06 Å) [SnSe₄, all to one side, with angles of 71, 80, 89 and 126°; 3 more Se at 3.53 to 3.60 Å]", "Sn2": "5 Se (1 at 2.63, 2 at 2.72 and 2 at 3.10 Å)", "Se1": "2 In at 2.54 Å (102° apart) and 1 Mg at 2.81 Å", "Se2": "3 Sn (1 at 2.63 and 2 at 3.06 Å) and 2 Mg at 2.74 Å", "Se3": "1 In at 2.64 Å, 2 Mg at 2.80 Å and 2 Sn at 3.10 Å", "Se4": "2 Sn at 2.72 Å and 1 Mg at 2.80 Å", "Se5": "1 In at 2.53 Å and 2 Sn at 2.81 Å"}, "shortest_distances_of_other_pairs_Å": {"Mg–In": 3.54, "Mg–Sn": 3.88, "Mg–Mg": 3.94, "In–In": 3.94, "Sn–Sn": 3.94}, "lowest_mixture_of_other_formulas": [{"formula": "MgIn2Se4", "space_group": "P-1", "share_of_atoms": 0.389, "formation_energy_eV_per_atom": -0.918, "structure_is_from": "the Materials Project"}, {"formula": "SnSe", "space_group": "Pnma", "share_of_atoms": 0.333, "formation_energy_eV_per_atom": -0.478, "structure_is_from": "the Materials Project"}, {"formula": "SnSe2", "space_group": "P-3m1", "share_of_atoms": 0.167, "formation_energy_eV_per_atom": -0.443, "structure_is_from": "the Materials Project"}, {"formula": "MgSe", "space_group": "Fm-3m", "share_of_atoms": 0.111, "formation_energy_eV_per_atom": -1.473, "structure_is_from": "the Materials Project"}], "energy_above_that_mixture_meV_per_atom": 105}, "notes_on_the_results": {"notes": ["DFT reaches this structure both by itself and after a learned potential has taken the relaxation's first steps. No distortion of lower symmetry was looked for, except any that an order of spins or orbitals brings, so the crystal may be unstable against one.", "Through its 6 Se, Mg shares edges with 2 Mg, 2 In and 4 Sn, and corners with 4 Sn. Through its 4 Se, In shares edges with 2 Mg, and corners with 2 In (In–Se–In 102°) and 4 Sn. Through its 4 Se, Sn1 shares edges with 1 Mg and 2 Sn, and corners with 2 Mg, 2 In and 2 Sn (Sn–Se–Sn 113°). Through its 5 Se, Sn2 shares edges with 3 Mg and 2 Sn, and corners with 2 Mg, 2 In and 2 Sn (Sn–Se–Sn 113°).", "No moments survive from a start with parallel spins.", "Its electrons could fill whole bands, but these overlap the next by at least 0.94 eV."], "on_the_method": {"known_error": "On compounds with a large volume per atom in our tests, it missed measured formation enthalpies by 0.06 eV per atom and volumes by 1.7% on average. Its competing phases and elements may have used any of our builds. Put on one zero, their energies agreed within 0.13 meV per atom in nine of ten, but about one magnetic run in fifty ended in another state."}}, "run_times": {"relaxation_and_ground_state": ["The learned potential PET-MAD, first guess at the structure, which DFT may not use (18 atoms): 17 s on 4 vCPUs (Intel Xeon).", "r²SCAN+rVV10 single point, 2 runs (18 atoms, 20 k-points, spin-polarised): 62 to 63 s each on 4 vCPUs (Intel Xeon).", "r²SCAN+rVV10 single point, 2 runs (18 atoms, 80 k-points, light settings): 9 s and 17 s (spin-polarised) on 16 vCPUs (AMD EPYC).", "r²SCAN+rVV10 relaxation, 4 runs (18 atoms): from 18 s (40 k-points, 5 steps) to 3.7 min (80 k-points, 26 steps) on 16 vCPUs, summing to 4.8 min.", "r²SCAN+rVV10 single point with band energies (18 atoms, 120 k-points, bands at 122 k-points): 33 s on 16 vCPUs (AMD EPYC).", "r²SCAN+rVV10 single point with density of states (18 atoms, 81 k-points, 648-point k-mesh for the density of states): 31 s on 16 vCPUs (AMD EPYC).", "r²SCAN+rVV10+SOC single point with density of states (18 atoms, 81 k-points, 648-point k-mesh for the density of states): 92 s on 16 vCPUs (AMD EPYC).", "Together these used 2.2 vCPU-hours."]}}